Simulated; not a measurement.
{"formula": "PrCu2In", "space_group": "Fm-3m", "property": "plasma frequency and Fermi velocity", "method": {"name": "r²SCAN", "program": "Our DFT code and BoltzTraP2 26.3.1", "known_error": "In our tests on 28 metals, its plasma frequencies missed the measured ones by 13% in the median and were mostly too high, most of all in the magnets Fe and FeSn, at 1.7 and 2.6 times the measured."}, "notes": ["BoltzTraP2 interpolated the bands from 560 irreducible k-points. The sums over the Fermi surface are at 300 K, without spin–orbit coupling. The plasma frequency is Drude's, unscreened. All electrons are taken to have one mean free path λ, which isn't calculated. Correlations that make electrons heavier are left out.", "The remaining notes are on the crystal's structure and ground state.", "Pr is calculated as trivalent, with its 4f electrons held in the core, so their moment and levels are left out. Its PAW file is pslibrary's, regenerated with an added f projector that was set by agreement with VASP."], "structure": {"cell": {"a": 6.776}, "sites": [["Pr", "4a", 0, 0, 0], ["Cu", "8c", 0.25, 0.25, 0.25], ["In", "4b", 0.5, 0.5, 0.5]], "relaxed_in": "r²SCAN", "starting_structure": "a measured one from the Crystallography Open Database"}, "values": {"plasma_frequency_eV": 4.31, "rms_fermi_velocity_1e5_m_per_s": 6.53, "resistivity_times_mean_free_path_1e-16_ohm_m2": 17.9}, "ground_state": {"method": "r²SCAN", "program": "our DFT code", "energy_above_hull_meV_per_atom": 48, "magnetic_order_without_4f_moments": "none"}, "notes_on_the_results": {"notes": ["On their own k-mesh, these sums have 0.32 states per eV and atom at the Fermi level."]}, "run_times": {"this_property": ["Our DFT code, r²SCAN single point with band energies, 7 runs (4 atoms, 8×8×8 k-mesh): from 9 s (bands at 45 k-points) to 14 s (bands at 560 k-points) on 4 vCPUs (AMD EPYC), summing to 83 s.", "BoltzTraP2, band interpolation and Boltzmann transport, 4 runs (4 atoms, 4 bands): from 9 s (104 irreducible k-points) to 13 s (560 irreducible k-points) on 4 vCPUs (Intel Xeon), summing to 43 s.", "Together these used 8.4 vCPU-minutes."]}}